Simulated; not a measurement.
{"series": "A molecule breaks one of a surface atom's bonds (the proton's relay: none; the surface: α-cristobalite SiO₂(101) with 4.9 F per nm²; the site: 1; the bond: to *O (a back bond); the atom's end groups: F₃; the atom's bonds to the solid: 1; the earlier steps: 2 × HF)", "what_changes": "the etchant", "about": "These values are gathered from the members' own records, and the series may have further members that aren't given here. A pair of members is compared in the methods that have both. The methods disagree on it if two put it in opposite orders, each by more than any stated margin, and it's otherwise too close to tell if one is within that margin. Signs are counted likewise. A percentage is null where the mean size is within the margin. Agreement between methods doesn't show that they're right.", "quantities": [{"quantity": "the barrier from the lowest earlier minimum on the surface to the saddle, in eV", "methods_and_checks": ["Plane-wave PAW DFT on slabs in VASP 6.6.1, with no zero-point terms. A learned potential proposed the structures, r²SCAN+rVV10 converged them, and any other method is a single point on those. Where 17 saddles from the same search were set against experiments, mostly for small molecules on silicon and metals, r²SCAN+rVV10's energy from the gas was off by 0.38 eV on average (70% of their mean size), and too low in 16. Against seven measured activation energies of eliminations from silanes, halodisilanes and germanes in the gas, r²SCAN+rVV10 with zero-point terms was off by 0.18 eV on average (8%), and missed our mark on the changes between like reactions (0.28 eV off, or about 100% of their mean size). On those molecules ωB97M-V (7%) and CCSD(T) (5%) met our marks. The highest step of one atom's removal didn't predict the measured activation energies of eight whole etches of Si and SiO₂, and missed our mark. Three of those, all by halogens or their atoms, had a stage for which no path to a stable product was found, and the other five were off by 0.8 eV on average (about 80%). These checks, and any counts of repeated searches, are from calculations in our DFT code, another code. The quickest 26 of 28 steps that were searched afresh in both codes had the same sort of outcome, though in one a search found only a part of the path. Their r²SCAN+rVV10 barriers and other energies differed by a mean 0.018 eV (under 2%), and by at most 0.05 eV but for two reaction energies (0.13 and 0.28 eV), whose searches probably found different products. The other 2 weren't compared. RPBE has no dispersion term, so can put a state that dispersion binds, as it does a large adsorbed molecule, far too high. The methods' agreement is therefore also counted without it. A value “on a cluster” is a hybrid's on the slab, corrected to the named method on a cluster that is cut from it, and so isn't independent of that hybrid's."], "members": [{"member": "CF₄", "r²SCAN+rVV10": 3.44, "CCSD(T) on a cluster": 3.87, "HSE06-D3(BJ)": 3.82, "rev-vdW-DF2": 3.45, "RPBE": 4.11, "ωB97M-V on a cluster": 3.7}, {"member": "CHF₃", "r²SCAN+rVV10": 2.42, "CCSD(T) on a cluster": 2.85, "HSE06-D3(BJ)": 2.77, "rev-vdW-DF2": 2.42, "RPBE": 3.13, "ωB97M-V on a cluster": 2.69}, {"member": "COF₂", "r²SCAN+rVV10": 1.98, "CCSD(T) on a cluster": 2.33, "HSE06-D3(BJ)": 2.21, "rev-vdW-DF2": 2.08, "RPBE": 2.8, "ωB97M-V on a cluster": 2.19}, {"member": "ClF₃", "note": "The etchant first binds elsewhere (F107–Cl109), so the path includes its moves there and back."}, {"member": "FNO", "note": "Its own record lists a doubt.", "r²SCAN+rVV10": 0.59, "CCSD(T) on a cluster": 0.75, "HSE06-D3(BJ)": 0.79, "rev-vdW-DF2": 0.69, "RPBE": 1.12, "ωB97M-V on a cluster": 0.75}, {"member": "HCl", "r²SCAN+rVV10": 1.37, "CCSD(T) on a cluster": 1.57, "HSE06-D3(BJ)": 1.35, "rev-vdW-DF2": 1.35, "RPBE": 1.71, "ωB97M-V on a cluster": 1.4}, {"member": "HF", "r²SCAN+rVV10": 1.25, "CCSD(T) on a cluster": 1.43, "HSE06-D3(BJ)": 1.28, "rev-vdW-DF2": 1.2, "RPBE": 1.31, "ωB97M-V on a cluster": 1.32}, {"member": "H₂O", "r²SCAN+rVV10": 1.35, "CCSD(T) on a cluster": 1.53, "HSE06-D3(BJ)": 1.36, "rev-vdW-DF2": 1.27, "RPBE": 1.23, "ωB97M-V on a cluster": 1.42}, {"member": "NF₃", "note": "Its own record lists a doubt.", "r²SCAN+rVV10": 1.85, "HSE06-D3(BJ)": 2.47, "rev-vdW-DF2": 1.79, "RPBE": 2.28}], "agreement": {"margin": 0.03, "all methods but CCSD(T) on a cluster and RPBE and ωB97M-V on a cluster": {"on_each_member's_sign": {"agree": 8, "disagree": 0}, "on_each_pair's_order": {"agree": 26, "disagree": 1, "too_close_to_tell": 1}}, "all methods": {"on_each_member's_sign": {"agree": 8, "disagree": 0}, "on_each_pair's_order": {"agree": 25, "disagree": 2, "too_close_to_tell": 1}}, "HSE06-D3(BJ) against r²SCAN+rVV10": {"on_each_member's_sign": {"agree": 8, "disagree": 0}, "on_each_pair's_order": {"agree": 26, "disagree": 1, "too_close_to_tell": 1}, "mean_difference": 0.225, "mean_absolute_difference_as_percent_of_the_mean_size": 12.9, "mean_absolute_difference_in_changes_between_members_as_percent_of_their_mean_size": 26.0}, "rev-vdW-DF2 against r²SCAN+rVV10": {"on_each_member's_sign": {"agree": 8, "disagree": 0}, "on_each_pair's_order": {"agree": 27, "disagree": 0, "too_close_to_tell": 1}, "mean_difference": 0.0, "mean_absolute_difference_as_percent_of_the_mean_size": 2.9, "mean_absolute_difference_in_changes_between_members_as_percent_of_their_mean_size": 8.0}, "RPBE against r²SCAN+rVV10": {"on_each_member's_sign": {"agree": 8, "disagree": 0}, "on_each_pair's_order": {"agree": 26, "disagree": 1, "too_close_to_tell": 1}, "mean_difference": 0.43, "mean_absolute_difference_as_percent_of_the_mean_size": 25.8, "mean_absolute_difference_in_changes_between_members_as_percent_of_their_mean_size": 38.8}, "CCSD(T) on a cluster against r²SCAN+rVV10": {"on_each_member's_sign": {"agree": 7, "disagree": 0}, "on_each_pair's_order": {"agree": 20, "disagree": 0, "too_close_to_tell": 1}, "mean_difference": 0.276, "mean_absolute_difference_as_percent_of_the_mean_size": 15.6, "mean_absolute_difference_in_changes_between_members_as_percent_of_their_mean_size": 12.8}, "ωB97M-V on a cluster against r²SCAN+rVV10": {"on_each_member's_sign": {"agree": 7, "disagree": 0}, "on_each_pair's_order": {"agree": 20, "disagree": 0, "too_close_to_tell": 1}, "mean_difference": 0.153, "mean_absolute_difference_as_percent_of_the_mean_size": 8.6, "mean_absolute_difference_in_changes_between_members_as_percent_of_their_mean_size": 10.8}}}, {"quantity": "the largest rise on the whole way from the reactants to the products, any desorption included, in eV", "methods_and_checks": ["Plane-wave PAW DFT on slabs in VASP 6.6.1, with no zero-point terms. A learned potential proposed the structures, r²SCAN+rVV10 converged them, and any other method is a single point on those. Where 17 saddles from the same search were set against experiments, mostly for small molecules on silicon and metals, r²SCAN+rVV10's energy from the gas was off by 0.38 eV on average (70% of their mean size), and too low in 16. Against seven measured activation energies of eliminations from silanes, halodisilanes and germanes in the gas, r²SCAN+rVV10 with zero-point terms was off by 0.18 eV on average (8%), and missed our mark on the changes between like reactions (0.28 eV off, or about 100% of their mean size). On those molecules ωB97M-V (7%) and CCSD(T) (5%) met our marks. The highest step of one atom's removal didn't predict the measured activation energies of eight whole etches of Si and SiO₂, and missed our mark. Three of those, all by halogens or their atoms, had a stage for which no path to a stable product was found, and the other five were off by 0.8 eV on average (about 80%). These checks, and any counts of repeated searches, are from calculations in our DFT code, another code. The quickest 26 of 28 steps that were searched afresh in both codes had the same sort of outcome, though in one a search found only a part of the path. Their r²SCAN+rVV10 barriers and other energies differed by a mean 0.018 eV (under 2%), and by at most 0.05 eV but for two reaction energies (0.13 and 0.28 eV), whose searches probably found different products. The other 2 weren't compared. RPBE has no dispersion term, so can put a state that dispersion binds, as it does a large adsorbed molecule, far too high. The methods' agreement is therefore also counted without it. A value “on a cluster” is a hybrid's on the slab, corrected to the named method on a cluster that is cut from it, and so isn't independent of that hybrid's."], "members": [{"member": "CF₄", "r²SCAN+rVV10": 3.44, "CCSD(T) on a cluster": 3.87, "HSE06-D3(BJ)": 3.82, "rev-vdW-DF2": 3.45, "RPBE": 4.43, "ωB97M-V on a cluster": 3.7}, {"member": "CHF₃", "r²SCAN+rVV10": 2.42, "CCSD(T) on a cluster": 2.85, "HSE06-D3(BJ)": 2.77, "rev-vdW-DF2": 2.42, "RPBE": 3.28, "ωB97M-V on a cluster": 2.69}, {"member": "COF₂", "r²SCAN+rVV10": 1.98, "CCSD(T) on a cluster": 2.33, "HSE06-D3(BJ)": 2.21, "rev-vdW-DF2": 2.08, "RPBE": 2.8, "ωB97M-V on a cluster": 2.19}, {"member": "ClF₃", "note": "The etchant first binds elsewhere (F107–Cl109), so the path includes its moves there and back."}, {"member": "FNO", "note": "Its own record lists a doubt.", "r²SCAN+rVV10": 0.59, "CCSD(T) on a cluster": 0.75, "HSE06-D3(BJ)": 0.79, "rev-vdW-DF2": 0.69, "RPBE": 1.12, "ωB97M-V on a cluster": 0.75}, {"member": "HCl", "r²SCAN+rVV10": 1.37, "CCSD(T) on a cluster": 1.57, "HSE06-D3(BJ)": 1.35, "rev-vdW-DF2": 1.35, "RPBE": 1.79, "ωB97M-V on a cluster": 1.4}, {"member": "HF", "r²SCAN+rVV10": 1.25, "CCSD(T) on a cluster": 1.43, "HSE06-D3(BJ)": 1.28, "rev-vdW-DF2": 1.2, "RPBE": 1.39, "ωB97M-V on a cluster": 1.32}, {"member": "H₂O", "r²SCAN+rVV10": 1.35, "CCSD(T) on a cluster": 1.53, "HSE06-D3(BJ)": 1.36, "rev-vdW-DF2": 1.27, "RPBE": 1.23, "ωB97M-V on a cluster": 1.42}, {"member": "NF₃", "note": "Its own record lists a doubt.", "r²SCAN+rVV10": 1.85, "HSE06-D3(BJ)": 2.47, "rev-vdW-DF2": 1.79, "RPBE": 2.47}], "agreement": {"margin": 0.03, "all methods but CCSD(T) on a cluster and RPBE and ωB97M-V on a cluster": {"on_each_member's_sign": {"agree": 8, "disagree": 0}, "on_each_pair's_order": {"agree": 26, "disagree": 1, "too_close_to_tell": 1}}, "all methods": {"on_each_member's_sign": {"agree": 8, "disagree": 0}, "on_each_pair's_order": {"agree": 25, "disagree": 2, "too_close_to_tell": 1}}, "HSE06-D3(BJ) against r²SCAN+rVV10": {"on_each_member's_sign": {"agree": 8, "disagree": 0}, "on_each_pair's_order": {"agree": 26, "disagree": 1, "too_close_to_tell": 1}, "mean_difference": 0.225, "mean_absolute_difference_as_percent_of_the_mean_size": 12.9, "mean_absolute_difference_in_changes_between_members_as_percent_of_their_mean_size": 26.0}, "rev-vdW-DF2 against r²SCAN+rVV10": {"on_each_member's_sign": {"agree": 8, "disagree": 0}, "on_each_pair's_order": {"agree": 27, "disagree": 0, "too_close_to_tell": 1}, "mean_difference": 0.0, "mean_absolute_difference_as_percent_of_the_mean_size": 2.9, "mean_absolute_difference_in_changes_between_members_as_percent_of_their_mean_size": 8.0}, "RPBE against r²SCAN+rVV10": {"on_each_member's_sign": {"agree": 8, "disagree": 0}, "on_each_pair's_order": {"agree": 26, "disagree": 1, "too_close_to_tell": 1}, "mean_difference": 0.532, "mean_absolute_difference_as_percent_of_the_mean_size": 31.6, "mean_absolute_difference_in_changes_between_members_as_percent_of_their_mean_size": 44.9}, "CCSD(T) on a cluster against r²SCAN+rVV10": {"on_each_member's_sign": {"agree": 7, "disagree": 0}, "on_each_pair's_order": {"agree": 20, "disagree": 0, "too_close_to_tell": 1}, "mean_difference": 0.276, "mean_absolute_difference_as_percent_of_the_mean_size": 15.6, "mean_absolute_difference_in_changes_between_members_as_percent_of_their_mean_size": 12.8}, "ωB97M-V on a cluster against r²SCAN+rVV10": {"on_each_member's_sign": {"agree": 7, "disagree": 0}, "on_each_pair's_order": {"agree": 20, "disagree": 0, "too_close_to_tell": 1}, "mean_difference": 0.153, "mean_absolute_difference_as_percent_of_the_mean_size": 8.6, "mean_absolute_difference_in_changes_between_members_as_percent_of_their_mean_size": 10.8}}}, {"quantity": "the saddle's energy from the gas, in eV", "methods_and_checks": ["Plane-wave PAW DFT on slabs in VASP 6.6.1, with no zero-point terms. A learned potential proposed the structures, r²SCAN+rVV10 converged them, and any other method is a single point on those. Where 17 saddles from the same search were set against experiments, mostly for small molecules on silicon and metals, r²SCAN+rVV10's energy from the gas was off by 0.38 eV on average (70% of their mean size), and too low in 16. Against seven measured activation energies of eliminations from silanes, halodisilanes and germanes in the gas, r²SCAN+rVV10 with zero-point terms was off by 0.18 eV on average (8%), and missed our mark on the changes between like reactions (0.28 eV off, or about 100% of their mean size). On those molecules ωB97M-V (7%) and CCSD(T) (5%) met our marks. The highest step of one atom's removal didn't predict the measured activation energies of eight whole etches of Si and SiO₂, and missed our mark. Three of those, all by halogens or their atoms, had a stage for which no path to a stable product was found, and the other five were off by 0.8 eV on average (about 80%). These checks, and any counts of repeated searches, are from calculations in our DFT code, another code. The quickest 26 of 28 steps that were searched afresh in both codes had the same sort of outcome, though in one a search found only a part of the path. Their r²SCAN+rVV10 barriers and other energies differed by a mean 0.018 eV (under 2%), and by at most 0.05 eV but for two reaction energies (0.13 and 0.28 eV), whose searches probably found different products. The other 2 weren't compared. RPBE has no dispersion term, so can put a state that dispersion binds, as it does a large adsorbed molecule, far too high. The methods' agreement is therefore also counted without it. A value “on a cluster” is a hybrid's on the slab, corrected to the named method on a cluster that is cut from it, and so isn't independent of that hybrid's."], "members": [{"member": "CF₄", "r²SCAN+rVV10": 3.2, "CCSD(T) on a cluster": 3.77, "HSE06-D3(BJ)": 3.73, "rev-vdW-DF2": 3.32, "RPBE": 4.43, "ωB97M-V on a cluster": 3.6}, {"member": "CHF₃", "r²SCAN+rVV10": 2.19, "CCSD(T) on a cluster": 2.7, "HSE06-D3(BJ)": 2.62, "rev-vdW-DF2": 2.26, "RPBE": 3.28, "ωB97M-V on a cluster": 2.53}, {"member": "COF₂", "r²SCAN+rVV10": 1.55, "CCSD(T) on a cluster": 1.96, "HSE06-D3(BJ)": 1.84, "rev-vdW-DF2": 1.72, "RPBE": 2.81, "ωB97M-V on a cluster": 1.82}, {"member": "ClF₃", "note": "The etchant first binds elsewhere (F107–Cl109), so the path includes its moves there and back."}, {"member": "FNO", "note": "Its own record lists a doubt.", "r²SCAN+rVV10": 0.04, "CCSD(T) on a cluster": 0.3, "HSE06-D3(BJ)": 0.39, "rev-vdW-DF2": 0.22, "RPBE": 1.07, "ωB97M-V on a cluster": 0.33}, {"member": "HCl", "r²SCAN+rVV10": 1.08, "CCSD(T) on a cluster": 1.34, "HSE06-D3(BJ)": 1.08, "rev-vdW-DF2": 1.08, "RPBE": 1.79, "ωB97M-V on a cluster": 1.15}, {"member": "HF", "r²SCAN+rVV10": 0.81, "CCSD(T) on a cluster": 1.11, "HSE06-D3(BJ)": 0.97, "rev-vdW-DF2": 0.88, "RPBE": 1.39, "ωB97M-V on a cluster": 0.98}, {"member": "H₂O", "r²SCAN+rVV10": 0.74, "CCSD(T) on a cluster": 1.03, "HSE06-D3(BJ)": 0.86, "rev-vdW-DF2": 0.75, "RPBE": 1.21, "ωB97M-V on a cluster": 0.9}, {"member": "NF₃", "note": "Its own record lists a doubt.", "r²SCAN+rVV10": 1.62, "HSE06-D3(BJ)": 2.35, "rev-vdW-DF2": 1.65, "RPBE": 2.47}], "agreement": {"margin": 0.03, "all methods but CCSD(T) on a cluster and RPBE and ωB97M-V on a cluster": {"on_each_member's_sign": {"agree": 8, "disagree": 0}, "on_each_pair's_order": {"agree": 27, "disagree": 1}}, "all methods": {"on_each_member's_sign": {"agree": 8, "disagree": 0}, "on_each_pair's_order": {"agree": 27, "disagree": 1}}, "HSE06-D3(BJ) against r²SCAN+rVV10": {"on_each_member's_sign": {"agree": 8, "disagree": 0}, "on_each_pair's_order": {"agree": 28, "disagree": 0}, "mean_difference": 0.326, "mean_absolute_difference_as_percent_of_the_mean_size": 23.2, "mean_absolute_difference_in_changes_between_members_as_percent_of_their_mean_size": 24.9}, "rev-vdW-DF2 against r²SCAN+rVV10": {"on_each_member's_sign": {"agree": 8, "disagree": 0}, "on_each_pair's_order": {"agree": 27, "disagree": 1}, "mean_difference": 0.0812, "mean_absolute_difference_as_percent_of_the_mean_size": 5.8, "mean_absolute_difference_in_changes_between_members_as_percent_of_their_mean_size": 7.2}, "RPBE against r²SCAN+rVV10": {"on_each_member's_sign": {"agree": 8, "disagree": 0}, "on_each_pair's_order": {"agree": 27, "disagree": 1}, "mean_difference": 0.902, "mean_absolute_difference_as_percent_of_the_mean_size": 64.3, "mean_absolute_difference_in_changes_between_members_as_percent_of_their_mean_size": 31.3}, "CCSD(T) on a cluster against r²SCAN+rVV10": {"on_each_member's_sign": {"agree": 7, "disagree": 0}, "on_each_pair's_order": {"agree": 21, "disagree": 0}, "mean_difference": 0.371, "mean_absolute_difference_as_percent_of_the_mean_size": 27.1, "mean_absolute_difference_in_changes_between_members_as_percent_of_their_mean_size": 11.8}, "ωB97M-V on a cluster against r²SCAN+rVV10": {"on_each_member's_sign": {"agree": 7, "disagree": 0}, "on_each_pair's_order": {"agree": 21, "disagree": 0}, "mean_difference": 0.243, "mean_absolute_difference_as_percent_of_the_mean_size": 17.7, "mean_absolute_difference_in_changes_between_members_as_percent_of_their_mean_size": 11.2}}}, {"quantity": "the adsorption energy, in eV", "methods_and_checks": ["Plane-wave PAW DFT on slabs in VASP 6.6.1, with no zero-point terms. A learned potential proposed the structures, r²SCAN+rVV10 converged them, and any other method is a single point on those. Where 17 saddles from the same search were set against experiments, mostly for small molecules on silicon and metals, r²SCAN+rVV10's energy from the gas was off by 0.38 eV on average (70% of their mean size), and too low in 16. Against seven measured activation energies of eliminations from silanes, halodisilanes and germanes in the gas, r²SCAN+rVV10 with zero-point terms was off by 0.18 eV on average (8%), and missed our mark on the changes between like reactions (0.28 eV off, or about 100% of their mean size). On those molecules ωB97M-V (7%) and CCSD(T) (5%) met our marks. The highest step of one atom's removal didn't predict the measured activation energies of eight whole etches of Si and SiO₂, and missed our mark. Three of those, all by halogens or their atoms, had a stage for which no path to a stable product was found, and the other five were off by 0.8 eV on average (about 80%). These checks, and any counts of repeated searches, are from calculations in our DFT code, another code. The quickest 26 of 28 steps that were searched afresh in both codes had the same sort of outcome, though in one a search found only a part of the path. Their r²SCAN+rVV10 barriers and other energies differed by a mean 0.018 eV (under 2%), and by at most 0.05 eV but for two reaction energies (0.13 and 0.28 eV), whose searches probably found different products. The other 2 weren't compared. RPBE has no dispersion term, so can put a state that dispersion binds, as it does a large adsorbed molecule, far too high. The methods' agreement is therefore also counted without it. A value “on a cluster” is a hybrid's on the slab, corrected to the named method on a cluster that is cut from it, and so isn't independent of that hybrid's."], "members": [{"member": "CF₄", "r²SCAN+rVV10": -0.24, "CCSD(T) on a cluster": -0.1, "HSE06-D3(BJ)": -0.09, "rev-vdW-DF2": -0.13, "RPBE": 0.32, "ωB97M-V on a cluster": -0.11}, {"member": "CHF₃", "r²SCAN+rVV10": -0.22, "CCSD(T) on a cluster": -0.16, "HSE06-D3(BJ)": -0.15, "rev-vdW-DF2": -0.16, "RPBE": 0.15, "ωB97M-V on a cluster": -0.17}, {"member": "COF₂", "r²SCAN+rVV10": -0.43, "CCSD(T) on a cluster": -0.37, "HSE06-D3(BJ)": -0.37, "rev-vdW-DF2": -0.36, "RPBE": 0.01, "ωB97M-V on a cluster": -0.37}, {"member": "ClF₃", "note": "Its own record lists a doubt.", "r²SCAN+rVV10": -0.51, "CCSD(T) on a cluster": -0.38, "HSE06-D3(BJ)": -0.37, "rev-vdW-DF2": -0.44, "RPBE": 0.16, "ωB97M-V on a cluster": -0.38}, {"member": "FNO", "note": "Its own record lists a doubt.", "r²SCAN+rVV10": -0.55, "CCSD(T) on a cluster": -0.44, "HSE06-D3(BJ)": -0.4, "rev-vdW-DF2": -0.47, "RPBE": -0.04, "ωB97M-V on a cluster": -0.43}, {"member": "HCl", "r²SCAN+rVV10": -0.3, "CCSD(T) on a cluster": -0.23, "HSE06-D3(BJ)": -0.27, "rev-vdW-DF2": -0.27, "RPBE": 0.08, "ωB97M-V on a cluster": -0.25}, {"member": "HF", "r²SCAN+rVV10": -0.44, "CCSD(T) on a cluster": -0.32, "HSE06-D3(BJ)": -0.32, "rev-vdW-DF2": -0.32, "RPBE": 0.08, "ωB97M-V on a cluster": -0.35}, {"member": "H₂O", "r²SCAN+rVV10": -0.61, "CCSD(T) on a cluster": -0.5, "HSE06-D3(BJ)": -0.5, "rev-vdW-DF2": -0.52, "RPBE": -0.02, "ωB97M-V on a cluster": -0.51}, {"member": "NF₃", "note": "Its own record lists a doubt.", "r²SCAN+rVV10": -0.23, "CCSD(T) on a cluster": -0.12, "HSE06-D3(BJ)": -0.12, "rev-vdW-DF2": -0.15, "RPBE": 0.19, "ωB97M-V on a cluster": -0.12}], "agreement": {"margin": 0.03, "all methods but CCSD(T) on a cluster and RPBE and ωB97M-V on a cluster": {"on_each_member's_sign": {"agree": 9, "disagree": 0}, "on_each_pair's_order": {"agree": 29, "disagree": 0, "too_close_to_tell": 7}}, "all methods": {"on_each_member's_sign": {"agree": 1, "disagree": 6, "too_close_to_tell": 2}, "on_each_pair's_order": {"agree": 22, "disagree": 3, "too_close_to_tell": 11}}, "HSE06-D3(BJ) against r²SCAN+rVV10": {"on_each_member's_sign": {"agree": 9, "disagree": 0}, "on_each_pair's_order": {"agree": 29, "disagree": 0, "too_close_to_tell": 7}, "mean_difference": 0.104, "mean_absolute_difference_as_percent_of_the_mean_size": 26.6, "mean_absolute_difference_in_changes_between_members_as_percent_of_their_mean_size": 28.1}, "rev-vdW-DF2 against r²SCAN+rVV10": {"on_each_member's_sign": {"agree": 9, "disagree": 0}, "on_each_pair's_order": {"agree": 31, "disagree": 0, "too_close_to_tell": 5}, "mean_difference": 0.0789, "mean_absolute_difference_as_percent_of_the_mean_size": 20.1, "mean_absolute_difference_in_changes_between_members_as_percent_of_their_mean_size": 17.5}, "CCSD(T) on a cluster against r²SCAN+rVV10": {"on_each_member's_sign": {"agree": 9, "disagree": 0}, "on_each_pair's_order": {"agree": 31, "disagree": 0, "too_close_to_tell": 5}, "mean_difference": 0.101, "mean_absolute_difference_as_percent_of_the_mean_size": 25.8, "mean_absolute_difference_in_changes_between_members_as_percent_of_their_mean_size": 19.7}, "RPBE against r²SCAN+rVV10": {"on_each_member's_sign": {"agree": 1, "disagree": 6, "too_close_to_tell": 2}, "on_each_pair's_order": {"agree": 24, "disagree": 3, "too_close_to_tell": 9}, "mean_difference": 0.496, "mean_absolute_difference_as_percent_of_the_mean_size": 126.3, "mean_absolute_difference_in_changes_between_members_as_percent_of_their_mean_size": 68.4}, "ωB97M-V on a cluster against r²SCAN+rVV10": {"on_each_member's_sign": {"agree": 9, "disagree": 0}, "on_each_pair's_order": {"agree": 30, "disagree": 0, "too_close_to_tell": 6}, "mean_difference": 0.0933, "mean_absolute_difference_as_percent_of_the_mean_size": 23.8, "mean_absolute_difference_in_changes_between_members_as_percent_of_their_mean_size": 21.9}}}, {"quantity": "the reaction energy, in eV", "methods_and_checks": ["Plane-wave PAW DFT on slabs in VASP 6.6.1, with no zero-point terms. A learned potential proposed the structures, r²SCAN+rVV10 converged them, and any other method is a single point on those. Where 17 saddles from the same search were set against experiments, mostly for small molecules on silicon and metals, r²SCAN+rVV10's energy from the gas was off by 0.38 eV on average (70% of their mean size), and too low in 16. Against seven measured activation energies of eliminations from silanes, halodisilanes and germanes in the gas, r²SCAN+rVV10 with zero-point terms was off by 0.18 eV on average (8%), and missed our mark on the changes between like reactions (0.28 eV off, or about 100% of their mean size). On those molecules ωB97M-V (7%) and CCSD(T) (5%) met our marks. The highest step of one atom's removal didn't predict the measured activation energies of eight whole etches of Si and SiO₂, and missed our mark. Three of those, all by halogens or their atoms, had a stage for which no path to a stable product was found, and the other five were off by 0.8 eV on average (about 80%). These checks, and any counts of repeated searches, are from calculations in our DFT code, another code. The quickest 26 of 28 steps that were searched afresh in both codes had the same sort of outcome, though in one a search found only a part of the path. Their r²SCAN+rVV10 barriers and other energies differed by a mean 0.018 eV (under 2%), and by at most 0.05 eV but for two reaction energies (0.13 and 0.28 eV), whose searches probably found different products. The other 2 weren't compared. RPBE has no dispersion term, so can put a state that dispersion binds, as it does a large adsorbed molecule, far too high. The methods' agreement is therefore also counted without it. A value “on a cluster” is a hybrid's on the slab, corrected to the named method on a cluster that is cut from it, and so isn't independent of that hybrid's."], "members": [{"member": "CF₄", "r²SCAN+rVV10": -0.04, "CCSD(T) on a cluster": 0.01, "HSE06-D3(BJ)": 0.06, "rev-vdW-DF2": -0.08, "RPBE": -0.12, "ωB97M-V on a cluster": 0.03}, {"member": "CHF₃", "r²SCAN+rVV10": -0.05, "CCSD(T) on a cluster": 0.0, "HSE06-D3(BJ)": 0.05, "rev-vdW-DF2": -0.07, "RPBE": -0.13, "ωB97M-V on a cluster": 0.03}, {"member": "COF₂", "note": "It's to the lowest product found. The path's own is -0.08 eV in r²SCAN+rVV10.", "r²SCAN+rVV10": -0.26, "HSE06-D3(BJ)": -0.16, "rev-vdW-DF2": -0.28, "RPBE": -0.28}, {"member": "ClF₃", "note": "Its own record lists a doubt. It's to the lowest product found. The path's own is -0.15 eV in r²SCAN+rVV10. In the lowest product one of the etchant's atoms bridges two others.", "r²SCAN+rVV10": -0.67, "HSE06-D3(BJ)": -0.58, "rev-vdW-DF2": -0.66, "RPBE": -0.57}, {"member": "FNO", "note": "Its own record lists a doubt. It's to the lowest product found. The path's own is -0.06 eV in r²SCAN+rVV10.", "r²SCAN+rVV10": -0.11, "HSE06-D3(BJ)": -0.04, "rev-vdW-DF2": -0.16, "RPBE": -0.32}, {"member": "HCl", "note": "It's to the lowest product found. The path's own is +0.47 eV in r²SCAN+rVV10.", "r²SCAN+rVV10": 0.37, "HSE06-D3(BJ)": 0.35, "rev-vdW-DF2": 0.28, "RPBE": -0.08}, {"member": "HF", "note": "It's to the lowest product found. The path's own is -0.08 eV in r²SCAN+rVV10.", "r²SCAN+rVV10": -0.18, "HSE06-D3(BJ)": -0.14, "rev-vdW-DF2": -0.21, "RPBE": -0.56}, {"member": "H₂O", "note": "It's to the lowest product found. The path's own is +0.24 eV in r²SCAN+rVV10.", "r²SCAN+rVV10": 0.17, "HSE06-D3(BJ)": 0.17, "rev-vdW-DF2": 0.12, "RPBE": -0.2}, {"member": "NF₃", "note": "Its own record lists a doubt. It's to the lowest product found. The path's own is -0.24 eV in r²SCAN+rVV10.", "r²SCAN+rVV10": -0.33, "HSE06-D3(BJ)": -0.23, "rev-vdW-DF2": -0.37, "RPBE": -0.43}], "agreement": {"margin": 0.03, "all methods but CCSD(T) on a cluster and RPBE and ωB97M-V on a cluster": {"on_each_member's_sign": {"agree": 7, "disagree": 2}, "on_each_pair's_order": {"agree": 34, "disagree": 0, "too_close_to_tell": 2}}, "all methods": {"on_each_member's_sign": {"agree": 5, "disagree": 4}, "on_each_pair's_order": {"agree": 29, "disagree": 5, "too_close_to_tell": 2}}, "HSE06-D3(BJ) against r²SCAN+rVV10": {"on_each_member's_sign": {"agree": 7, "disagree": 2}, "on_each_pair's_order": {"agree": 34, "disagree": 0, "too_close_to_tell": 2}, "mean_difference": 0.0644, "mean_absolute_difference_as_percent_of_the_mean_size": 28.4, "mean_absolute_difference_in_changes_between_members_as_percent_of_their_mean_size": 14.9}, "rev-vdW-DF2 against r²SCAN+rVV10": {"on_each_member's_sign": {"agree": 9, "disagree": 0}, "on_each_pair's_order": {"agree": 35, "disagree": 0, "too_close_to_tell": 1}, "mean_difference": -0.0367, "mean_absolute_difference_as_percent_of_the_mean_size": 16.1, "mean_absolute_difference_in_changes_between_members_as_percent_of_their_mean_size": 9.0}, "RPBE against r²SCAN+rVV10": {"on_each_member's_sign": {"agree": 7, "disagree": 2}, "on_each_pair's_order": {"agree": 29, "disagree": 5, "too_close_to_tell": 2}, "mean_difference": -0.177, "mean_absolute_difference_as_percent_of_the_mean_size": 82.1, "mean_absolute_difference_in_changes_between_members_as_percent_of_their_mean_size": 64.0}, "CCSD(T) on a cluster against r²SCAN+rVV10": {"on_each_member's_sign": {"agree": 0, "disagree": 0, "too_close_to_tell": 2}, "on_each_pair's_order": {"agree": 0, "disagree": 0, "too_close_to_tell": 1}, "mean_difference": 0.05, "mean_absolute_difference_as_percent_of_the_mean_size": 111.1, "mean_absolute_difference_in_changes_between_members_as_percent_of_their_mean_size": null}, "ωB97M-V on a cluster against r²SCAN+rVV10": {"on_each_member's_sign": {"agree": 0, "disagree": 0, "too_close_to_tell": 2}, "on_each_pair's_order": {"agree": 0, "disagree": 0, "too_close_to_tell": 1}, "mean_difference": 0.075, "mean_absolute_difference_as_percent_of_the_mean_size": 166.7, "mean_absolute_difference_in_changes_between_members_as_percent_of_their_mean_size": null}}}]}